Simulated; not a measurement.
{"material": "amorphous In₀.₆La₀.₄O₁.₅ on GaN", "family": "amorphous insulators on GaN and silicon carbide", "design": {"channel": "GaN", "host": "In", "guest": "La", "share": 0.4, "nitrogen": 0}, "what": "one periodic stack of amorphous In₀.₆La₀.₄O₁.₅ and GaN(0001), with two interfaces", "formula": "Ga120In26La18H18N120O75", "method": "Quenched from the melt with the learned potential PET-MAD, and partly relaxed in r²SCAN with the channel's inner planes held. The barriers use this stack's line-up, HSE06 edges for the channel, and dielectric-dependent PBE0 edges for the vibrating glass. The channel is two mirrored halves, whose backs are capped with hydrogen and face each other across a gap.", "check_against_measurements": {"summary": "Barriers for holes were compared with 18 photoemission values from three groups, mostly of simple oxides on GaN. A change of insulator within one group's values was 0.63 eV off, against 1.03 eV for predicting no change, but among the metal oxides alone it was hardly better than predicting no change. Barriers for electrons failed the same check (1.6 eV off, no better than no change), and oxynitrides, the interface's own dipole and the other properties are unchecked.", "properties": {"barrier for holes": {"bar": "missed, with an error in a change of 0.63 eV, where 0.5 was allowed and predicting no change gives 1.03", "least_change_taken_as_resolved": "0.65 eV"}}, "failed": {"barrier for electrons": "an error in a change of 1.63 eV, against a bar of 0.50 and 1.60 for predicting no change"}}, "known_limit": "Against 12 measured cases on GaN and SiC, ten of this method's conduction edges were within about 0.8 eV, as often high as low. MgO's was about 3 eV too low, and that of an oxide of Al and Ti 1.5 eV too high. So a change in the barrier for electrons between insulators was no better than predicting none.", "caveats": ["By our own rule, a cell is partly crystallised if its cations' strongest Bragg peak is over half a perfect crystal's. Glassy ones have 0.15 to 0.4 of it, and some lie between.", "The hybrid's gaps of these glasses can miss those of real films by about 2 eV either way. Silica's is 9.9 eV against a measured 8.9 (Afanas'ev and Stesmans, 2000), and MgO's barriers on GaN are 2.3 eV for holes and 0.1 for electrons, against a measured 1.2 and 2.8 (Supardan and colleagues, 2019)."], "quench_ps": 13.8, "partly_crystallised": false, "strongest_bragg_peak_of_the_cations": 0.302, "barriers_ev": {"electrons": -0.696, "holes": 1.11}, "r2scan_gap_at_one_k_point_ev": 1.821, "largest_force_left_ev_angstrom": 0.083, "structure_from_learned_potential": {"lattice_angstrom": [[9.567, 5.524, 0.0], [-9.567, 5.524, 0.0], [0.0, 0.0, 47.916]], "sites_fractional": [["Ga", 0.9947, 0.4965, 0.5844], ["Ga", 0.1658, 0.8289, 0.5863], ["Ga", 0.9998, 0.9983, 0.5856], ["Ga", 0.161, 0.3285, 0.5856], ["Ga", 0.3302, 0.6652, 0.5832], ["Ga", 0.3303, 0.1638, 0.5865], ["Ga", 0.4842, 0.4903, 0.5843], ["Ga", 0.6637, 0.833, 0.5878], ["Ga", 0.502, 0.0084, 0.5863], ["Ga", 0.6621, 0.3402, 0.5848], ["Ga", 0.8371, 0.6689, 0.5852], ["Ga", 0.8308, 0.1691, 0.5847], ["N", 0.1627, 0.664, 0.5715], ["N", 0.3313, 0.9978, 0.5728], ["N", 0.1642, 0.1646, 0.5722], ["N", 0.3237, 0.4969, 0.5706], ["N", 0.5003, 0.8367, 0.5732], ["N", 0.4918, 0.329, 0.5711], ["N", 0.6613, 0.6638, 0.5744], ["N", 0.8305, 0.9976, 0.5733], ["N", 0.6656, 0.1725, 0.5719], ["N", 0.832, 0.5019, 0.5712], ["N", 0.0022, 0.8349, 0.5718], ["N", 0.9976, 0.3319, 0.5714], ["Ga", 0.1658, 0.6666, 0.5312], ["Ga", 0.333, 0.9998, 0.532], ["Ga", 0.1668, 0.1666, 0.5316], ["Ga", 0.3317, 0.4991, 0.5307], ["Ga", 0.5009, 0.8345, 0.5319], ["Ga", 0.4987, 0.3322, 0.5311], ["Ga", 0.666, 0.6665, 0.5323], ["Ga", 0.833, 0.9994, 0.5319], ["Ga", 0.6664, 0.1675, 0.5314], ["Ga", 0.8332, 0.5001, 0.531], ["Ga", 0.0008, 0.8338, 0.5314], ["Ga", 0.0002, 0.3333, 0.5312], ["N", 0.0, 0.5, 0.518], ["N", 0.1667, 0.8333, 0.518], ["N", 0.0, 0.0, 0.518], ["N", 0.1667, 0.3333, 0.518], ["N", 0.3333, 0.6667, 0.518], ["N", 0.3333, 0.1667, 0.518], ["N", 0.5, 0.5, 0.518], ["N", 0.6667, 0.8333, 0.518], ["N", 0.5, 0.0, 0.518], ["N", 0.6667, 0.3333, 0.518], ["N", 0.8333, 0.6667, 0.518], ["N", 0.8333, 0.1667, 0.518], ["Ga", 0.0, 0.5, 0.4772], ["Ga", 0.1667, 0.8333, 0.4772], ["Ga", 0.0, 0.0, 0.4772], ["Ga", 0.1667, 0.3333, 0.4772], ["Ga", 0.3333, 0.6667, 0.4772], ["Ga", 0.3333, 0.1667, 0.4772], ["Ga", 0.5, 0.5, 0.4772], ["Ga", 0.6667, 0.8333, 0.4772], ["Ga", 0.5, 0.0, 0.4772], ["Ga", 0.6667, 0.3333, 0.4772], ["Ga", 0.8333, 0.6667, 0.4772], ["Ga", 0.8333, 0.1667, 0.4772], ["N", 0.1667, 0.6667, 0.4638], ["N", 0.3333, 1.0, 0.4638], ["N", 0.1667, 0.1667, 0.4638], ["N", 0.3333, 0.5, 0.4638], ["N", 0.5, 0.8333, 0.4638], ["N", 0.5, 0.3333, 0.4638], ["N", 0.6667, 0.6667, 0.4638], ["N", 0.8333, 1.0, 0.4638], ["N", 0.6667, 0.1667, 0.4638], ["N", 0.8333, 0.5, 0.4638], ["N", 0.0, 0.8333, 0.4638], ["N", 1.0, 0.3333, 0.4638], ["Ga", 0.1667, 0.6667, 0.423], ["Ga", 0.3333, 1.0, 0.423], ["Ga", 0.1667, 0.1667, 0.423], ["Ga", 0.3333, 0.5, 0.423], ["Ga", 0.5, 0.8333, 0.423], ["Ga", 0.5, 0.3333, 0.423], ["Ga", 0.6667, 0.6667, 0.423], ["Ga", 0.8333, 1.0, 0.423], ["Ga", 0.6667, 0.1667, 0.423], ["Ga", 0.8333, 0.5, 0.423], ["Ga", 0.0, 0.8333, 0.423], ["Ga", 1.0, 0.3333, 0.423], ["N", 0.0, 0.5, 0.4096], ["N", 0.1667, 0.8333, 0.4096], ["N", 0.0, 0.0, 0.4096], ["N", 0.1667, 0.3333, 0.4096], ["N", 0.3333, 0.6667, 0.4096], ["N", 0.3333, 0.1667, 0.4096], ["N", 0.5, 0.5, 0.4096], ["N", 0.6667, 0.8333, 0.4096], ["N", 0.5, 0.0, 0.4096], ["N", 0.6667, 0.3333, 0.4096], ["N", 0.8333, 0.6667, 0.4096], ["N", 0.8333, 0.1667, 0.4096], ["Ga", 0.0, 0.5, 0.3687], ["Ga", 0.1667, 0.8333, 0.3687], ["Ga", 0.0, 0.0, 0.3687], ["Ga", 0.1667, 0.3333, 0.3687], ["Ga", 0.3333, 0.6667, 0.3687], ["Ga", 0.3333, 0.1667, 0.3687], ["Ga", 0.5, 0.5, 0.3687], ["Ga", 0.6667, 0.8333, 0.3687], ["Ga", 0.5, 0.0, 0.3687], ["Ga", 0.6667, 0.3333, 0.3687], ["Ga", 0.8333, 0.6667, 0.3687], ["Ga", 0.8333, 0.1667, 0.3687], ["N", 0.1667, 0.6667, 0.3554], ["N", 0.3333, 1.0, 0.3554], ["N", 0.1667, 0.1667, 0.3554], ["N", 0.3333, 0.5, 0.3554], ["N", 0.5, 0.8333, 0.3554], ["N", 0.5, 0.3333, 0.3554], ["N", 0.6667, 0.6667, 0.3554], ["N", 0.8333, 1.0, 0.3554], ["N", 0.6667, 0.1667, 0.3554], ["N", 0.8333, 0.5, 0.3554], ["N", 0.0, 0.8333, 0.3554], ["N", 1.0, 0.3333, 0.3554], ["H", 0.3333, 1.0, 0.3341], ["H", 0.1667, 0.1667, 0.3341], ["H", 0.3333, 0.5, 0.3341], ["H", 0.5, 0.8333, 0.3341], ["H", 0.6667, 0.6667, 0.3341], ["H", 0.6667, 0.1667, 0.3341], ["H", 0.8333, 0.5, 0.3341], ["H", 0.0, 0.8333, 0.3341], ["H", 1.0, 0.3333, 0.3341], ["Ga", 0.0024, 0.5023, 0.0036], ["Ga", 0.1678, 0.8353, 0.0092], ["Ga", 0.0025, 0.9984, 0.9996], ["Ga", 0.1656, 0.3275, 0.9992], ["Ga", 0.3362, 0.6662, 0.0001], ["Ga", 0.3409, 0.1721, 0.9986], ["Ga", 0.4959, 0.4985, 0.0012], ["Ga", 0.6687, 0.8318, 0.9996], ["Ga", 0.5011, 0.9972, 0.9979], ["Ga", 0.668, 0.3311, 0.9999], ["Ga", 0.829, 0.6592, 0.0001], ["Ga", 0.8365, 0.1634, 0.9973], ["N", 0.1724, 0.6699, 0.015], ["N", 0.3372, 0.0027, 0.0131], ["N", 0.1702, 0.1631, 0.0132], ["N", 0.3285, 0.4975, 0.0138], ["N", 0.5017, 0.8332, 0.0131], ["N", 0.5036, 0.3342, 0.0137], ["N", 0.6656, 0.6649, 0.0139], ["N", 0.8367, 0.9993, 0.0128], ["N", 0.6673, 0.1628, 0.0121], ["N", 0.8318, 0.4968, 0.0146], ["N", 0.9964, 0.8282, 0.0139], ["N", 0.001, 0.3317, 0.0132], ["Ga", 0.1679, 0.6652, 0.0558], ["Ga", 0.3372, 0.0036, 0.0547], ["Ga", 0.1675, 0.1665, 0.0538], ["Ga", 0.3323, 0.4992, 0.0542], ["Ga", 0.5006, 0.8337, 0.0537], ["Ga", 0.5009, 0.3337, 0.0541], ["Ga", 0.6662, 0.6667, 0.0542], ["Ga", 0.8335, 0.0005, 0.0536], ["Ga", 0.6676, 0.1663, 0.0532], ["Ga", 0.8321, 0.4993, 0.0547], ["Ga", 0.9969, 0.8327, 0.0552], ["Ga", 0.9999, 0.3315, 0.0539], ["N", 0.0, 0.5, 0.0676], ["N", 0.1667, 0.8333, 0.0676], ["N", 0.0, 0.0, 0.0676], ["N", 0.1667, 0.3333, 0.0676], ["N", 0.3333, 0.6667, 0.0676], ["N", 0.3333, 0.1667, 0.0676], ["N", 0.5, 0.5, 0.0676], ["N", 0.6667, 0.8333, 0.0676], ["N", 0.5, 0.0, 0.0676], ["N", 0.6667, 0.3333, 0.0676], ["N", 0.8333, 0.6667, 0.0676], ["N", 0.8333, 0.1667, 0.0676], ["Ga", 0.0, 0.5, 0.1084], ["Ga", 0.1667, 0.8333, 0.1084], ["Ga", 0.0, 0.0, 0.1084], ["Ga", 0.1667, 0.3333, 0.1084], ["Ga", 0.3333, 0.6667, 0.1084], ["Ga", 0.3333, 0.1667, 0.1084], ["Ga", 0.5, 0.5, 0.1084], ["Ga", 0.6667, 0.8333, 0.1084], ["Ga", 0.5, 0.0, 0.1084], ["Ga", 0.6667, 0.3333, 0.1084], ["Ga", 0.8333, 0.6667, 0.1084], ["Ga", 0.8333, 0.1667, 0.1084], ["N", 0.1667, 0.6667, 0.1218], ["N", 0.3333, 1.0, 0.1218], ["N", 0.1667, 0.1667, 0.1218], ["N", 0.3333, 0.5, 0.1218], ["N", 0.5, 0.8333, 0.1218], ["N", 0.5, 0.3333, 0.1218], ["N", 0.6667, 0.6667, 0.1218], ["N", 0.8333, 1.0, 0.1218], ["N", 0.6667, 0.1667, 0.1218], ["N", 0.8333, 0.5, 0.1218], ["N", 0.0, 0.8333, 0.1218], ["N", 1.0, 0.3333, 0.1218], ["Ga", 0.1667, 0.6667, 0.1626], ["Ga", 0.3333, 1.0, 0.1626], ["Ga", 0.1667, 0.1667, 0.1626], ["Ga", 0.3333, 0.5, 0.1626], ["Ga", 0.5, 0.8333, 0.1626], ["Ga", 0.5, 0.3333, 0.1626], ["Ga", 0.6667, 0.6667, 0.1626], ["Ga", 0.8333, 1.0, 0.1626], ["Ga", 0.6667, 0.1667, 0.1626], ["Ga", 0.8333, 0.5, 0.1626], ["Ga", 0.0, 0.8333, 0.1626], ["Ga", 1.0, 0.3333, 0.1626], ["N", 0.0, 0.5, 0.176], ["N", 0.1667, 0.8333, 0.176], ["N", 0.0, 0.0, 0.176], ["N", 0.1667, 0.3333, 0.176], ["N", 0.3333, 0.6667, 0.176], ["N", 0.3333, 0.1667, 0.176], ["N", 0.5, 0.5, 0.176], ["N", 0.6667, 0.8333, 0.176], ["N", 0.5, 0.0, 0.176], ["N", 0.6667, 0.3333, 0.176], ["N", 0.8333, 0.6667, 0.176], ["N", 0.8333, 0.1667, 0.176], ["Ga", 0.0, 0.5, 0.2168], ["Ga", 0.1667, 0.8333, 0.2168], ["Ga", 0.0, 0.0, 0.2168], ["Ga", 0.1667, 0.3333, 0.2168], ["Ga", 0.3333, 0.6667, 0.2168], ["Ga", 0.3333, 0.1667, 0.2168], ["Ga", 0.5, 0.5, 0.2168], ["Ga", 0.6667, 0.8333, 0.2168], ["Ga", 0.5, 0.0, 0.2168], ["Ga", 0.6667, 0.3333, 0.2168], ["Ga", 0.8333, 0.6667, 0.2168], ["Ga", 0.8333, 0.1667, 0.2168], ["N", 0.1667, 0.6667, 0.2302], ["N", 0.3333, 1.0, 0.2302], ["N", 0.1667, 0.1667, 0.2302], ["N", 0.3333, 0.5, 0.2302], ["N", 0.5, 0.8333, 0.2302], ["N", 0.5, 0.3333, 0.2302], ["N", 0.6667, 0.6667, 0.2302], ["N", 0.8333, 1.0, 0.2302], ["N", 0.6667, 0.1667, 0.2302], ["N", 0.8333, 0.5, 0.2302], ["N", 0.0, 0.8333, 0.2302], ["N", 1.0, 0.3333, 0.2302], ["H", 0.3333, 1.0, 0.2515], ["H", 0.1667, 0.1667, 0.2515], ["H", 0.3333, 0.5, 0.2515], ["H", 0.5, 0.8333, 0.2515], ["H", 0.6667, 0.6667, 0.2515], ["H", 0.6667, 0.1667, 0.2515], ["H", 0.8333, 0.5, 0.2515], ["H", 0.0, 0.8333, 0.2515], ["H", 1.0, 0.3333, 0.2515], ["O", 0.2539, 0.958, 0.8078], ["O", 0.8151, 0.6498, 0.9621], ["O", 0.4678, 0.3734, 0.6772], ["La", 0.4306, 0.1851, 0.7066], ["In", 0.7033, 0.2062, 0.7684], ["La", 0.871, 0.1482, 0.8969], ["O", 0.4245, 0.0361, 0.8663], ["O", 0.0622, 0.8044, 0.6786], ["In", 0.311, 0.9747, 0.7645], ["O", 0.6367, 0.6724, 0.6893], ["O", 0.0154, 0.5403, 0.9665], ["O", 0.5867, 0.7103, 0.8523], ["In", 0.975, 0.6329, 0.6486], ["In", 0.9452, 0.5411, 0.7559], ["O", 0.0039, 0.6495, 0.7934], ["O", 0.7883, 0.497, 0.6741], ["O", 0.9886, 0.4842, 0.623], ["La", 0.4029, 0.5263, 0.8204], ["La", 0.3008, 0.4804, 0.9318], ["O", 0.3687, 0.1833, 0.9605], ["O", 0.7631, 0.6012, 0.8517], ["O", 0.9164, 0.336, 0.8613], ["O", 0.6158, 0.6435, 0.915], ["O", 0.7591, 0.27, 0.91], ["In", 0.1555, 0.9701, 0.6463], ["O", 0.5858, 0.1294, 0.6919], ["O", 0.4954, 0.1758, 0.7618], ["In", 0.8825, 0.3634, 0.9451], ["In", 0.8531, 0.0265, 0.6434], ["In", 0.429, 0.5124, 0.7052], ["O", 0.1609, 0.8102, 0.625], ["O", 0.998, 0.9919, 0.625], ["O", 0.3593, 0.3086, 0.7933], ["La", 0.5075, 0.1447, 0.9242], ["O", 0.3481, 0.746, 0.906], ["O", 0.8514, 0.1762, 0.9593], ["In", 0.8013, 0.8381, 0.8522], ["In", 0.0891, 0.0131, 0.805], ["In", 0.2967, 0.2972, 0.6494], ["O", 0.66, 0.8416, 0.6286], ["O", 0.9322, 0.9196, 0.8856], ["O", 0.0153, 0.9747, 0.962], ["In", 0.8083, 0.614, 0.8087], ["La", 0.7268, 0.8651, 0.7735], ["In", 0.6341, 0.4915, 0.9426], ["O", 0.3437, 0.4821, 0.8818], ["O", 0.8561, 0.1039, 0.6827], ["O", 0.7404, 0.4333, 0.7812], ["O", 0.3312, 0.6713, 0.9615], ["O", 0.4084, 0.8064, 0.6829], ["O", 0.0846, 0.5557, 0.6755], ["O", 0.7899, 0.0271, 0.8521], ["O", 0.8538, 0.6844, 0.6233], ["La", 0.844, 0.4844, 0.8826], ["La", 0.639, 0.5694, 0.6449], ["O", 0.8863, 0.8419, 0.8119], ["O", 0.6779, 0.3376, 0.9609], ["In", 0.5437, 0.4023, 0.7704], ["O", 0.0859, 0.6881, 0.8532], ["O", 0.4382, 0.4653, 0.6213], ["O", 0.6472, 0.9654, 0.9068], ["O", 0.1326, 0.5935, 0.7309], ["La", 0.6378, 0.9358, 0.7079], ["La", 0.1545, 0.7201, 0.9353], ["O", 0.653, 0.3697, 0.622], ["In", 0.7426, 0.5822, 0.7084], ["La", 0.4478, 0.1668, 0.8292], ["La", 0.0396, 0.3539, 0.7062], ["In", 0.1705, 0.4975, 0.6422], ["O", 0.4727, 0.4896, 0.9634], ["O", 0.4799, 0.9824, 0.9595], ["O", 0.882, 0.3356, 0.744], ["O", 0.2337, 0.4858, 0.7861], ["O", 0.2175, 0.3532, 0.7315], ["La", 0.7069, 0.2507, 0.6513], ["La", 0.1356, 0.8981, 0.8763], ["La", 0.0354, 0.9361, 0.7179], ["O", 0.9088, 0.6848, 0.7343], ["O", 0.1996, 0.1085, 0.6805], ["O", 0.6735, 0.8354, 0.9617], ["In", 0.2352, 0.2679, 0.8662], ["O", 0.99, 0.1359, 0.7936], ["O", 0.3313, 0.6635, 0.6219], ["O", 0.4485, 0.3587, 0.8493], ["O", 0.6514, 0.006, 0.7532], ["O", 0.2363, 0.985, 0.9186], ["O", 0.5542, 0.4331, 0.7284], ["O", 0.1507, 0.0454, 0.7622], ["O", 0.1436, 0.3424, 0.838], ["In", 0.1775, 0.2806, 0.7721], ["O", 0.1409, 0.2188, 0.9056], ["O", 0.1686, 0.3025, 0.9615], ["O", 0.1891, 0.0874, 0.8443], ["O", 0.2524, 0.4351, 0.6769], ["O", 0.7125, 0.1762, 0.8106], ["In", 0.2066, 0.7485, 0.6979], ["O", 0.3114, 0.1466, 0.6248], ["La", 0.8388, 0.8209, 0.9304], ["In", 0.3039, 0.6311, 0.7551], ["In", 0.5615, 0.5321, 0.8775], ["La", 0.1589, 0.5271, 0.8681], ["O", 0.1433, 0.314, 0.6243], ["In", 0.1821, 0.1286, 0.9403], ["La", 0.5105, 0.8751, 0.8664], ["O", 0.3242, 0.8, 0.7774], ["O", 0.4814, 0.6827, 0.7339], ["O", 0.9702, 0.6937, 0.9084], ["O", 0.8256, 0.1714, 0.6228], ["O", 0.0641, 0.4805, 0.9142], ["O", 0.8215, 0.9012, 0.7338], ["In", 0.1967, 0.7404, 0.814], ["In", 0.4685, 0.8421, 0.6419], ["O", 0.2621, 0.9324, 0.7223], ["In", 0.5153, 0.8329, 0.9386], ["In", 0.9064, 0.2108, 0.8267], ["O", 0.5191, 0.0287, 0.625], ["O", 0.6214, 0.6076, 0.7907], ["O", 0.3347, 0.6951, 0.8358], ["O", 0.5988, 0.3906, 0.9035]]}, "structure_after_r2scan": {"lattice_angstrom": [[9.567, 5.524, 0.0], [-9.567, 5.524, 0.0], [0.0, 0.0, 47.916]], "sites_fractional": [["Ga", 0.9953, 0.4971, 0.5846], ["Ga", 0.1662, 0.8296, 0.5861], ["Ga", 0.0005, 0.9989, 0.5856], ["Ga", 0.1614, 0.329, 0.5855], ["Ga", 0.3309, 0.6663, 0.5831], ["Ga", 0.3307, 0.1646, 0.5861], ["Ga", 0.485, 0.4913, 0.5842], ["Ga", 0.6645, 0.834, 0.5876], ["Ga", 0.5022, 0.009, 0.5863], ["Ga", 0.6624, 0.341, 0.5845], ["Ga", 0.8379, 0.6695, 0.585], ["Ga", 0.8314, 0.1697, 0.5849], ["N", 0.1632, 0.6646, 0.5715], ["N", 0.3318, 0.9985, 0.5726], ["N", 0.1645, 0.1654, 0.5721], ["N", 0.3244, 0.4976, 0.5707], ["N", 0.5011, 0.8377, 0.5731], ["N", 0.4923, 0.33, 0.571], ["N", 0.6622, 0.6647, 0.5742], ["N", 0.8313, 0.9987, 0.5733], ["N", 0.6664, 0.1733, 0.572], ["N", 0.8329, 0.5024, 0.5711], ["N", 0.0028, 0.8357, 0.5717], ["N", 0.9981, 0.3323, 0.5715], ["Ga", 0.1658, 0.6666, 0.5312], ["Ga", 0.3331, 0.9999, 0.5319], ["Ga", 0.1667, 0.1667, 0.5316], ["Ga", 0.3317, 0.4991, 0.5307], ["Ga", 0.501, 0.8348, 0.5318], ["Ga", 0.4987, 0.3323, 0.531], ["Ga", 0.6661, 0.6667, 0.5323], ["Ga", 0.8332, 0.9997, 0.532], ["Ga", 0.6665, 0.1677, 0.5315], ["Ga", 0.8334, 0.5003, 0.531], ["Ga", 0.001, 0.834, 0.5314], ["Ga", 0.0003, 0.3335, 0.5312], ["N", 0.0, 0.5, 0.518], ["N", 0.1667, 0.8333, 0.518], ["N", 0.0, 0.0, 0.518], ["N", 0.1667, 0.3333, 0.518], ["N", 0.3333, 0.6667, 0.518], ["N", 0.3333, 0.1667, 0.518], ["N", 0.5, 0.5, 0.518], ["N", 0.6667, 0.8333, 0.518], ["N", 0.5, 0.0, 0.518], ["N", 0.6667, 0.3333, 0.518], ["N", 0.8333, 0.6667, 0.518], ["N", 0.8333, 0.1667, 0.518], ["Ga", 0.0, 0.5, 0.4772], ["Ga", 0.1667, 0.8333, 0.4772], ["Ga", 0.0, 0.0, 0.4772], ["Ga", 0.1667, 0.3333, 0.4772], ["Ga", 0.3333, 0.6667, 0.4772], ["Ga", 0.3333, 0.1667, 0.4772], ["Ga", 0.5, 0.5, 0.4772], ["Ga", 0.6667, 0.8333, 0.4772], ["Ga", 0.5, 0.0, 0.4772], ["Ga", 0.6667, 0.3333, 0.4772], ["Ga", 0.8333, 0.6667, 0.4772], ["Ga", 0.8333, 0.1667, 0.4772], ["N", 0.1667, 0.6667, 0.4638], ["N", 0.3333, 1.0, 0.4638], ["N", 0.1667, 0.1667, 0.4638], ["N", 0.3333, 0.5, 0.4638], ["N", 0.5, 0.8333, 0.4638], ["N", 0.5, 0.3333, 0.4638], ["N", 0.6667, 0.6667, 0.4638], ["N", 0.8333, 1.0, 0.4638], ["N", 0.6667, 0.1667, 0.4638], ["N", 0.8333, 0.5, 0.4638], ["N", 0.0, 0.8333, 0.4638], ["N", 1.0, 0.3333, 0.4638], ["Ga", 0.1667, 0.6667, 0.423], ["Ga", 0.3333, 1.0, 0.423], ["Ga", 0.1667, 0.1667, 0.423], ["Ga", 0.3333, 0.5, 0.423], ["Ga", 0.5, 0.8333, 0.423], ["Ga", 0.5, 0.3333, 0.423], ["Ga", 0.6667, 0.6667, 0.423], ["Ga", 0.8333, 1.0, 0.423], ["Ga", 0.6667, 0.1667, 0.423], ["Ga", 0.8333, 0.5, 0.423], ["Ga", 0.0, 0.8333, 0.423], ["Ga", 1.0, 0.3333, 0.423], ["N", 0.0, 0.5, 0.4096], ["N", 0.1667, 0.8333, 0.4096], ["N", 0.0, 0.0, 0.4096], ["N", 0.1667, 0.3333, 0.4096], ["N", 0.3333, 0.6667, 0.4096], ["N", 0.3333, 0.1667, 0.4096], ["N", 0.5, 0.5, 0.4096], ["N", 0.6667, 0.8333, 0.4096], ["N", 0.5, 0.0, 0.4096], ["N", 0.6667, 0.3333, 0.4096], ["N", 0.8333, 0.6667, 0.4096], ["N", 0.8333, 0.1667, 0.4096], ["Ga", 0.0, 0.5, 0.3687], ["Ga", 0.1667, 0.8333, 0.3687], ["Ga", 0.0, 0.0, 0.3687], ["Ga", 0.1667, 0.3333, 0.3687], ["Ga", 0.3333, 0.6667, 0.3687], ["Ga", 0.3333, 0.1667, 0.3687], ["Ga", 0.5, 0.5, 0.3687], ["Ga", 0.6667, 0.8333, 0.3687], ["Ga", 0.5, 0.0, 0.3687], ["Ga", 0.6667, 0.3333, 0.3687], ["Ga", 0.8333, 0.6667, 0.3687], ["Ga", 0.8333, 0.1667, 0.3687], ["N", 0.1667, 0.6667, 0.3554], ["N", 0.3333, 1.0, 0.3554], ["N", 0.1667, 0.1667, 0.3554], ["N", 0.3333, 0.5, 0.3554], ["N", 0.5, 0.8333, 0.3554], ["N", 0.5, 0.3333, 0.3554], ["N", 0.6667, 0.6667, 0.3554], ["N", 0.8333, 1.0, 0.3554], ["N", 0.6667, 0.1667, 0.3554], ["N", 0.8333, 0.5, 0.3554], ["N", 0.0, 0.8333, 0.3554], ["N", 1.0, 0.3333, 0.3554], ["H", 0.3333, 1.0, 0.3341], ["H", 0.1667, 0.1667, 0.3341], ["H", 0.3333, 0.5, 0.3341], ["H", 0.5, 0.8333, 0.3341], ["H", 0.6667, 0.6667, 0.3341], ["H", 0.6667, 0.1667, 0.3341], ["H", 0.8333, 0.5, 0.3341], ["H", 0.0, 0.8333, 0.3341], ["H", 1.0, 0.3333, 0.3341], ["Ga", 0.0047, 0.5044, 0.0033], ["Ga", 0.1686, 0.8363, 0.0091], ["Ga", 0.0045, 0.9998, 0.9998], ["Ga", 0.1667, 0.3278, 0.9993], ["Ga", 0.3383, 0.6678, 0.0], ["Ga", 0.3431, 0.1735, 0.9985], ["Ga", 0.4971, 0.4999, 0.0008], ["Ga", 0.6711, 0.8335, 0.9996], ["Ga", 0.5026, 0.9982, 0.9979], ["Ga", 0.6697, 0.3324, 0.9996], ["Ga", 0.8302, 0.6601, 0.0001], ["Ga", 0.8377, 0.165, 0.9974], ["N", 0.1746, 0.6715, 0.0149], ["N", 0.3386, 0.0036, 0.013], ["N", 0.1723, 0.1643, 0.0133], ["N", 0.3299, 0.4985, 0.0137], ["N", 0.5039, 0.8346, 0.013], ["N", 0.5055, 0.336, 0.0136], ["N", 0.6667, 0.6659, 0.0138], ["N", 0.8388, 0.0011, 0.0129], ["N", 0.6685, 0.164, 0.0121], ["N", 0.8337, 0.498, 0.0146], ["N", 0.9973, 0.829, 0.014], ["N", 0.0027, 0.3333, 0.0132], ["Ga", 0.1682, 0.6655, 0.0557], ["Ga", 0.3374, 0.0039, 0.0546], ["Ga", 0.1678, 0.1667, 0.0537], ["Ga", 0.3325, 0.4993, 0.054], ["Ga", 0.501, 0.8339, 0.0537], ["Ga", 0.5012, 0.3341, 0.054], ["Ga", 0.6661, 0.6667, 0.054], ["Ga", 0.8338, 0.0007, 0.0535], ["Ga", 0.6676, 0.1666, 0.0531], ["Ga", 0.8321, 0.4994, 0.0546], ["Ga", 0.9968, 0.8327, 0.0551], ["Ga", 0.0001, 0.3318, 0.0538], ["N", 0.0, 0.5, 0.0676], ["N", 0.1667, 0.8333, 0.0676], ["N", 0.0, 0.0, 0.0676], ["N", 0.1667, 0.3333, 0.0676], ["N", 0.3333, 0.6667, 0.0676], ["N", 0.3333, 0.1667, 0.0676], ["N", 0.5, 0.5, 0.0676], ["N", 0.6667, 0.8333, 0.0676], ["N", 0.5, 0.0, 0.0676], ["N", 0.6667, 0.3333, 0.0676], ["N", 0.8333, 0.6667, 0.0676], ["N", 0.8333, 0.1667, 0.0676], ["Ga", 0.0, 0.5, 0.1084], ["Ga", 0.1667, 0.8333, 0.1084], ["Ga", 0.0, 0.0, 0.1084], ["Ga", 0.1667, 0.3333, 0.1084], ["Ga", 0.3333, 0.6667, 0.1084], ["Ga", 0.3333, 0.1667, 0.1084], ["Ga", 0.5, 0.5, 0.1084], ["Ga", 0.6667, 0.8333, 0.1084], ["Ga", 0.5, 0.0, 0.1084], ["Ga", 0.6667, 0.3333, 0.1084], ["Ga", 0.8333, 0.6667, 0.1084], ["Ga", 0.8333, 0.1667, 0.1084], ["N", 0.1667, 0.6667, 0.1218], ["N", 0.3333, 1.0, 0.1218], ["N", 0.1667, 0.1667, 0.1218], ["N", 0.3333, 0.5, 0.1218], ["N", 0.5, 0.8333, 0.1218], ["N", 0.5, 0.3333, 0.1218], ["N", 0.6667, 0.6667, 0.1218], ["N", 0.8333, 1.0, 0.1218], ["N", 0.6667, 0.1667, 0.1218], ["N", 0.8333, 0.5, 0.1218], ["N", 0.0, 0.8333, 0.1218], ["N", 1.0, 0.3333, 0.1218], ["Ga", 0.1667, 0.6667, 0.1626], ["Ga", 0.3333, 1.0, 0.1626], ["Ga", 0.1667, 0.1667, 0.1626], ["Ga", 0.3333, 0.5, 0.1626], ["Ga", 0.5, 0.8333, 0.1626], ["Ga", 0.5, 0.3333, 0.1626], ["Ga", 0.6667, 0.6667, 0.1626], ["Ga", 0.8333, 1.0, 0.1626], ["Ga", 0.6667, 0.1667, 0.1626], ["Ga", 0.8333, 0.5, 0.1626], ["Ga", 0.0, 0.8333, 0.1626], ["Ga", 1.0, 0.3333, 0.1626], ["N", 0.0, 0.5, 0.176], ["N", 0.1667, 0.8333, 0.176], ["N", 0.0, 0.0, 0.176], ["N", 0.1667, 0.3333, 0.176], ["N", 0.3333, 0.6667, 0.176], ["N", 0.3333, 0.1667, 0.176], ["N", 0.5, 0.5, 0.176], ["N", 0.6667, 0.8333, 0.176], ["N", 0.5, 0.0, 0.176], ["N", 0.6667, 0.3333, 0.176], ["N", 0.8333, 0.6667, 0.176], ["N", 0.8333, 0.1667, 0.176], ["Ga", 0.0, 0.5, 0.2168], ["Ga", 0.1667, 0.8333, 0.2168], ["Ga", 0.0, 0.0, 0.2168], ["Ga", 0.1667, 0.3333, 0.2168], ["Ga", 0.3333, 0.6667, 0.2168], ["Ga", 0.3333, 0.1667, 0.2168], ["Ga", 0.5, 0.5, 0.2168], ["Ga", 0.6667, 0.8333, 0.2168], ["Ga", 0.5, 0.0, 0.2168], ["Ga", 0.6667, 0.3333, 0.2168], ["Ga", 0.8333, 0.6667, 0.2168], ["Ga", 0.8333, 0.1667, 0.2168], ["N", 0.1667, 0.6667, 0.2302], ["N", 0.3333, 1.0, 0.2302], ["N", 0.1667, 0.1667, 0.2302], ["N", 0.3333, 0.5, 0.2302], ["N", 0.5, 0.8333, 0.2302], ["N", 0.5, 0.3333, 0.2302], ["N", 0.6667, 0.6667, 0.2302], ["N", 0.8333, 1.0, 0.2302], ["N", 0.6667, 0.1667, 0.2302], ["N", 0.8333, 0.5, 0.2302], ["N", 0.0, 0.8333, 0.2302], ["N", 1.0, 0.3333, 0.2302], ["H", 0.3333, 1.0, 0.2515], ["H", 0.1667, 0.1667, 0.2515], ["H", 0.3333, 0.5, 0.2515], ["H", 0.5, 0.8333, 0.2515], ["H", 0.6667, 0.6667, 0.2515], ["H", 0.6667, 0.1667, 0.2515], ["H", 0.8333, 0.5, 0.2515], ["H", 0.0, 0.8333, 0.2515], ["H", 1.0, 0.3333, 0.2515], ["O", 0.2644, 0.9681, 0.8075], ["O", 0.817, 0.651, 0.9621], ["O", 0.4737, 0.3766, 0.6768], ["La", 0.439, 0.1906, 0.7062], ["In", 0.7117, 0.2114, 0.7675], ["La", 0.8775, 0.1537, 0.8956], ["O", 0.4378, 0.0466, 0.8668], ["O", 0.0682, 0.8095, 0.6784], ["In", 0.3218, 0.9843, 0.7642], ["O", 0.6414, 0.68, 0.689], ["O", 0.0212, 0.5444, 0.9663], ["O", 0.5925, 0.715, 0.852], ["In", 0.979, 0.6366, 0.6488], ["In", 0.9539, 0.5483, 0.7555], ["O", 0.0134, 0.6568, 0.793], ["O", 0.7922, 0.5036, 0.6739], ["O", 0.9912, 0.4863, 0.6231], ["La", 0.4113, 0.5313, 0.8194], ["La", 0.298, 0.4804, 0.9319], ["O", 0.3738, 0.186, 0.9604], ["O", 0.7713, 0.6065, 0.8515], ["O", 0.9212, 0.3426, 0.8609], ["O", 0.6253, 0.6504, 0.9147], ["O", 0.7668, 0.2767, 0.9098], ["In", 0.1601, 0.9736, 0.6462], ["O", 0.5913, 0.1332, 0.6912], ["O", 0.506, 0.184, 0.7607], ["In", 0.8875, 0.367, 0.9452], ["In", 0.8567, 0.0277, 0.6436], ["In", 0.4332, 0.516, 0.7051], ["O", 0.1626, 0.8125, 0.6247], ["O", 0.0001, 0.9922, 0.6248], ["O", 0.3703, 0.314, 0.7929], ["La", 0.5153, 0.1467, 0.9237], ["O", 0.353, 0.75, 0.9057], ["O", 0.8536, 0.1793, 0.9596], ["In", 0.8072, 0.8425, 0.8522], ["In", 0.099, 0.0212, 0.805], ["In", 0.3009, 0.3007, 0.6493], ["O", 0.6624, 0.8439, 0.6283], ["O", 0.936, 0.9266, 0.8859], ["O", 0.0213, 0.9761, 0.9622], ["In", 0.8183, 0.6213, 0.8085], ["La", 0.7389, 0.876, 0.7746], ["In", 0.6359, 0.4938, 0.9424], ["O", 0.3487, 0.4861, 0.8822], ["O", 0.8617, 0.0979, 0.6835], ["O", 0.7508, 0.4425, 0.7808], ["O", 0.3368, 0.675, 0.9614], ["O", 0.4131, 0.8088, 0.683], ["O", 0.0888, 0.5589, 0.6756], ["O", 0.7969, 0.0324, 0.8513], ["O", 0.8552, 0.6838, 0.623], ["La", 0.8485, 0.4898, 0.8828], ["La", 0.6426, 0.5749, 0.6449], ["O", 0.8977, 0.8485, 0.8125], ["O", 0.6823, 0.3411, 0.9607], ["In", 0.5546, 0.411, 0.77], ["O", 0.0973, 0.6992, 0.853], ["O", 0.4422, 0.4692, 0.6214], ["O", 0.65, 0.9736, 0.9068], ["O", 0.1407, 0.5988, 0.7311], ["La", 0.6423, 0.9316, 0.7081], ["La", 0.1635, 0.7269, 0.9352], ["O", 0.654, 0.3715, 0.6216], ["In", 0.7489, 0.5911, 0.7083], ["La", 0.458, 0.1746, 0.8292], ["La", 0.0461, 0.3572, 0.7062], ["In", 0.1742, 0.5008, 0.6422], ["O", 0.4746, 0.4926, 0.9631], ["O", 0.4838, 0.9839, 0.9594], ["O", 0.8885, 0.3424, 0.743], ["O", 0.2436, 0.4882, 0.785], ["O", 0.2252, 0.3549, 0.7304], ["La", 0.7095, 0.2554, 0.6509], ["La", 0.1407, 0.9049, 0.8763], ["La", 0.0432, 0.9424, 0.7176], ["O", 0.9198, 0.691, 0.7332], ["O", 0.2058, 0.1125, 0.6802], ["O", 0.6795, 0.8395, 0.9617], ["In", 0.2416, 0.2738, 0.8661], ["O", 0.9992, 0.1418, 0.7933], ["O", 0.3332, 0.6676, 0.6218], ["O", 0.4552, 0.3658, 0.8489], ["O", 0.6593, 0.0099, 0.7532], ["O", 0.2412, 0.9858, 0.9189], ["O", 0.5606, 0.4419, 0.7281], ["O", 0.1611, 0.0563, 0.7618], ["O", 0.1487, 0.3471, 0.838], ["In", 0.1882, 0.2828, 0.7711], ["O", 0.1451, 0.2209, 0.9055], ["O", 0.17, 0.3017, 0.9616], ["O", 0.196, 0.0935, 0.8445], ["O", 0.2593, 0.4414, 0.6765], ["O", 0.7241, 0.1859, 0.8096], ["In", 0.2109, 0.7522, 0.698], ["O", 0.3131, 0.1495, 0.6244], ["La", 0.8459, 0.8245, 0.9304], ["In", 0.3127, 0.6403, 0.7553], ["In", 0.5664, 0.5371, 0.8775], ["La", 0.1654, 0.5338, 0.8676], ["O", 0.1463, 0.3167, 0.6243], ["In", 0.1873, 0.1307, 0.9402], ["La", 0.5148, 0.8776, 0.8664], ["O", 0.3332, 0.8091, 0.7773], ["O", 0.4867, 0.6873, 0.7335], ["O", 0.9777, 0.6993, 0.9082], ["O", 0.8276, 0.1722, 0.6232], ["O", 0.0714, 0.4823, 0.914], ["O", 0.8272, 0.9008, 0.7342], ["In", 0.2056, 0.7504, 0.8137], ["In", 0.4719, 0.8446, 0.642], ["O", 0.2692, 0.9376, 0.7222], ["In", 0.522, 0.8363, 0.9385], ["In", 0.9156, 0.2189, 0.826], ["O", 0.5203, 0.0301, 0.6248], ["O", 0.6303, 0.616, 0.7909], ["O", 0.3424, 0.7004, 0.8349], ["O", 0.6007, 0.3928, 0.9034]]}, "definitions": "The barrier for holes is the channel's valence edge less the insulator's, and that for electrons is the insulator's conduction edge less the channel's. By our own rule, the glass's valence edge passes over one filled level for every 20 anions, which in oxides usually puts it 0.2 to 0.7 eV under the highest, and with nitrogen can put it further. Its conduction edge passes over up to as many empty levels that are spread over fewer than ten atoms.", "run_times": ["r²SCAN and HSE06 on the channel's crystal (4 atoms): 11 s on 16 vCPUs (Intel Xeon).", "melt, quench and vibrations of the glass with PET-MAD, 6 runs (105 atoms): 1,956 to 1,993 s each on 4 vCPUs (AMD EPYC).", "r²SCAN relaxation of the glass in the DFT code, 6 runs (105 atoms): 412 to 1,468 s each on 16 vCPUs (Intel Xeon).", "levels of the glass in the DFT code, once with HSE06 and twice with dielectric-dependent PBE0, 6 runs (105 atoms): 427 to 1,311 s each on 16 vCPUs (Intel Xeon).", "melt and quench of the insulator on the channel with PET-MAD, 10 runs (287 atoms): 978 to 1,679 s each on 16 vCPUs (AMD EPYC).", "r²SCAN relaxation of the stack in the DFT code, 10 runs (377 atoms): 494 to 1,819 s each on 16 vCPUs (Intel Xeon)."]}